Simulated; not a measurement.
{"formula": "CsLiMnS2", "space_group": "I-4m2", "property": "magnetic ordering temperature, exchange couplings and magnons", "method": {"name": "r²SCAN linear response, with a classical Monte Carlo", "program": "The DFT code and UppASD 6.0.2", "known_error": "On insulators it came within a fifth of the measured ordering temperature for 10 of 16 in our first test, but within a quarter for only 3 of 11 in a second, where it gave 0.5 to 5 times the measured one."}, "notes": ["The spins are turned slightly, with all the electrons free to relax, and the energy is mapped on E = −Σ J e·e over pairs of unit vectors, so a positive J favours parallel spins.", "The magnons are from linear spin-wave theory without anisotropy.", "The response is on a k-mesh of 90 points, with 112 empty bands and a smearing of 0.05 eV.", "The Curie–Weiss temperature is much rougher than an ordering temperature, and can have the wrong sign where couplings compete.", "A coupling's neighbours are the number of such pairs that an atom of its first site has, on average.", "With the same couplings, quantum spins S would have mean-field and Curie–Weiss temperatures (S + 1)/S times as large as these classical ones.", "For Cr, Mn, Fe and Ni, r²SCAN's couplings are about 1.1 to 1.7 times too strong (judging by Alaei et al., arXiv:2504.15764). Classical spins order too low, which partly hides that in the temperature.", "The remaining notes are on the crystal's structure and ground state.", "r²SCAN can choose the wrong magnetic order, or give one to a crystal that really has none."], "caution": "Some of these results are doubtful; see the notes after them.", "structure": {"cell": {"a": 4.132, "c": 14.076}, "sites": [["Cs", "2a", 0, 0, 0], ["Li", "2c", 0, 0.5, 0.25], ["Mn", "2d", 0, 0.5, 0.75], ["S", "4e", 0, 0, 0.3405]], "relaxed_in": "r²SCAN", "starting_structure": "a calculated one from the Materials Project"}, "values": {"neel_temperature_K": 200, "mean_field_temperature_K": 477, "curie_weiss_temperature_K": -457, "model_keeps_the_order": true, "magnon_bandwidth_meV": 52, "fastest_magnon_speed_km_per_s": 23, "slowest_magnon_speed_km_per_s": 1.1, "mean_spins_with_what_they_induce_μB": {"Mn": 4.84}, "chief_couplings": [{"pair": "Mn–Mn", "distance_Å": 4.13, "neighbours": 4, "spins": "opposed", "J_meV": -30.0}, {"pair": "Mn–Mn", "distance_Å": 5.84, "neighbours": 4, "spins": "parallel", "J_meV": 0.9}, {"pair": "Mn–Mn", "distance_Å": 7.62, "neighbours": 8, "spins": "half opposed", "J_meV": -0.14}]}, "ground_state": {"method": "r²SCAN", "program": "dft", "energy_above_hull_meV_per_atom": 0, "magnetic_order": "antiferromagnetic"}, "notes_on_the_results": {"notes": ["In this calculation it is an insulator.", "All of one atom's couplings add up to: Mn +123 meV. In such a sum each counts as positive where it favours this order. The model fades them out between 7 and 14 Å, and each sum is of the faded ones, though the chief couplings are given whole. In the model, parallel spins lie 121 meV per spin above this order, with the structure held.", "In the model this order is stable against every small turn, so no spiral, canting or other order lies lower.", "In one direction its order has next to no stiffness, since its layers or chains are hardly coupled or since couplings cancel, and a lone layer or chain of such spins never quite orders. So the Monte Carlo's figure is only an estimate: the temperature at which the order spreads across the finite sample that was simulated, or across one of its layers. Whether and where the real crystal orders would depend on its anisotropy and on quantum fluctuations, which are left out.", "The remaining notes are on the crystal's structure and ground state.", "Without a U, the gap in r²SCAN of a compound with moments on an open d shell can be several times too narrow."]}, "run_times": {"this_property": ["r²SCAN single point (10 atoms, 64 k-points, spin-polarised, light settings): 16 s on 4 vCPUs (Intel Xeon).", "r²SCAN single point with exchange couplings (10 atoms, 90 k-points, spin-polarised): 2.4 min on 16 vCPUs (Intel Xeon).", "UppASD, classical Heisenberg Monte Carlo temperature scan with the model's ground state and spin waves (2 spins and 100 couplings per cell, supercells of some thousands of spins): 33 s on 16 vCPUs (AMD EPYC).", "Together these used 48 vCPU-minutes."]}}